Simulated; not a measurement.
{"formula": "La5Au2", "space_group": "C2/c", "property": "Mössbauer parameters", "of": {"nucleus": "197Au"}, "method": {"name": "r²SCAN", "program": "dft", "known_error": "Those of linear gold(I) were 11 to 38% too small, and those of square-planar gold(III) up to 1.9 mm/s off, most of all where the measured one is near zero."}, "notes": ["Spin–orbit coupling is left out, which can move the gradients at and beside Au. In our tests it moved some heavy elements' by next to nothing, and Bi's in Bi₂Se₃ by over half.", "The line was fitted to shifts from −1.47 to +2.45 mm/s, so one outside that range may be further off."], "values": {"sites": {"Au": {"isomer_shift_mm_per_s": null, "quadrupole_splitting_mm_per_s": 2.43, "Vzz_1e21_V_per_m2": 21.9, "asymmetry": 0.54, "Vzz_axis": "at 54° to its shortest bond (to La)"}}}, "structure": {"cell": {"a": 17.91, "b": 7.053, "c": 7.352, "beta": 95.74}, "sites": [["La", "4e", 0, 0.0633, 0.25], ["La", "8f", 0.0909, 0.3883, 0.9485], ["La", "8f", 0.2227, 0.0617, 0.3075], ["Au", "8f", 0.112, 0.1985, 0.5716]], "relaxed_in": "r²SCAN", "starting_structure": "a calculated one from the Alexandria database"}, "ground_state": {"method": "r²SCAN", "program": "dft", "energy_above_hull_meV_per_atom": null, "magnetic_order": "none"}, "notes_on_the_results": {"notes": ["The parameters are for atoms at rest. Velocities are for the γ ray of 77.3 keV. The splitting has the sign of eQVzz, for the ground level's tabulated quadrupole moment Q of +547 mb (Stone, IAEA, INDC(NDS)-0833, 2021).", "At Au the isomer shift comes out as +7.51 mm/s.", "By Löwdin's projections in the DFT code, Au's d orbitals hold 9.50 electrons, and dxy + dx²−y² − (dxz + dyz)/2 − dz² is 0.00, with z along the axis of Vzz. These counts move charge from anions to cations, so they compare only between sites with like neighbours, and to about 0.03 electron. A positive imbalance makes Vzz more positive, but uneven p orbitals, which aren't counted, often outweigh it.", "The isomer shift is against a source in Pt, from the density at the nucleus by a straight line that is fitted to the measured shifts of 12 sites. It misses those by nearly a fifth of their range, so the shift isn't given as a value.", "The remaining notes are on the crystal's structure and ground state.", "We don't give the energy above the hull, which is in doubt."]}, "run_times": {"this_property": ["r²SCAN single point with electric field gradients (14 atoms, 420 k-points): 54 s on 16 vCPUs (Intel Xeon).", "r²SCAN single point with electric field gradients on a coarser k-mesh as a check (14 atoms, 192 k-points): 2.5 min on 4 vCPUs (Intel Xeon).", "r²SCAN single point (14 atoms, 192 k-points): 37 s on 16 vCPUs (AMD EPYC).", "Together these used 34 vCPU-minutes."]}}